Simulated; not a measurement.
{"formula": "C8H5KO4", "space_group": "Pca2_1", "property": "lattice thermal conductivity", "of": {"temperature_K": 300}, "method": {"name": "the phonons' Boltzmann equation with three-phonon, four-phonon and isotope scattering, and wave-like tunnelling between branches, on forces from r²SCAN+rVV10", "program": "The DFT code, phono3py 4.13 and FourPhonon 1.3, with our own scripts for the force constants", "known_error": "In our tests near 300 K, some in PBEsol, crystals that were too anharmonic for this method or had imaginary modes came out at 0.3 to 4 times the measured value."}, "notes": ["An element's sites are numbered in the order in which the structure lists them.", "Wavevectors q are in the reciprocal axes of the conventional cell.", "The remaining notes are on the crystal's structure and ground state.", "The gap in r²SCAN+rVV10 is typically 20 to 30% too narrow, by our tests."], "caution": "Some of these results are doubtful; see the notes after them.", "values": {"conductivity_W_per_m_K": null}, "structure": {"cell": {"a": 9.493, "b": 13.056, "c": 6.332}, "sites": [["K", "4a", 0.095, 0.0368, 0.0106], ["H", "4a", 0.0496, 0.5325, 0.1375], ["H", "4a", 0.1194, 0.7829, 0.2048], ["H", "4a", 0.1501, 0.5888, 0.5888], ["H", "4a", 0.2602, 0.4763, 0.3397], ["H", "4a", 0.2697, 0.3029, 0.492], ["C", "4a", 0.0534, 0.4565, 0.2065], ["C", "4a", 0.063, 0.2611, 0.387], ["C", "4a", 0.056, 0.7076, 0.7733], ["C", "4a", 0.059, 0.6104, 0.6815], ["C", "4a", 0.0712, 0.1589, 0.4957], ["C", "4a", 0.1711, 0.4252, 0.3204], ["C", "4a", 0.1767, 0.3276, 0.4071], ["C", "4a", 0.177, 0.7788, 0.7469], ["O", "4a", -0.0016, 0.8527, 0.1657], ["O", "4a", 0.1481, 0.0917, 0.4165], ["O", "4a", 0.1621, 0.8723, 0.7435], ["O", "4a", 0.2013, 0.7317, 0.2284]], "relaxed_in": "r²SCAN+rVV10", "starting_structure": "a measured one from the Crystallography Open Database"}, "ground_state": {"method": "r²SCAN+rVV10", "program": "dft", "energy_above_hull_meV_per_atom": 163, "magnetic_order": "none"}, "notes_on_the_results": {"notes": ["The conductivity isn't settled, since the calculation gives its phonons a mean width of 12.6% of their frequencies, which is too wide for the method, whose limit is 8%. That width may be the method's error, since the crystal has stiff bonds, with phonons up to 3197 cm⁻¹, and where such bonds swing, as in a molecular ion, this method can overstate four-phonon scattering. Without four-phonon scattering, whose calculated rates are unsure once they are so high, the mean width would be 4.0%. The fitted force constants give no imaginary phonon.", "Much of the heat would pass by tunnelling between modes, which this method overestimates in a crystal of weakly bound layers, chains or molecules. The solution itself came to 1.25 W/(m K), as a mean over directions. That and the figures below may be far off, and count as no values. In our tests, crystals that were too anharmonic mostly came out at 0.4 to 0.9 times their measured conductivities, but CuI at 4 times. The force constants were fitted to the forces in 70 randomly displaced supercells, with Born charges found by perturbation theory with r²SCAN.", "By direction, the solution came to 1.72 W/(m K) along a, 1.17 along b and 0.85 along c. The lowest isn't settled, since much of it is tunnelling between modes, which this method overestimates across weakly bound layers or chains.", "The heat capacity is 1.63 MJ/(m³ K). In displacements as large as classical thermal motion's, the cubic forces are 12% of the harmonic ones. The strongest bonds set that figure, which says little of a loosely held atom. Over all the modes, most of which carry little heat, the phonons' widths are on average 12.6% of their frequencies, and would be 4.0% without four-phonon scattering. Four-phonon collisions make 33% of the scattering of those that carry the heat.", "Half of the heat is carried by phonons below 30 cm⁻¹, and nine tenths below 102, in a spectrum that reaches 3197 and whose widest gap runs from 1697 to 2452. Half is carried by free paths of over 4.8 nm, in modes that hold 0.77% of the heat capacity. Half is carried by phonons that are faster than 1.7 km/s, and half by those that live longer than 2.6 ps. These medians follow whichever modes still carry the heat, so more scattering can raise them.", "By frequency, in steps of 20 cm⁻¹ from zero, the shares of the heat are 12, 62, 11, 3, 2, 2, 1, 1 and 1%, with 5% above 180. By branch, counted from the lowest at each wavevector, the first 6 carry 34, 28, 14, 4, 1 and 2%, and the other 210 together 17%.", "These are the 8 modes with the largest shares of the heat on this mesh of 45 wavevectors, each with its number of equivalent wavevectors, its frequency, speed and lifetime, and their joint share: branch 2 at q = (0, 1/3, 1/5), ×4, 31 cm⁻¹, 2.0 km/s, 3.9 ps, 6.5%; branch 1 at q = (1/3, 1/3, 0), ×4, 22 cm⁻¹, 1.9 km/s, 3.9 ps, 6.3%; branch 2 at q = (0, 0, 1/5), ×2, 25 cm⁻¹, 2.2 km/s, 4.6 ps, 5.8%; branch 1 at q = (0, 1/3, 0), ×2, 15 cm⁻¹, 1.8 km/s, 8.3 ps, 4.9%; branch 1 at q = (0, 1/3, 1/5), ×4, 23 cm⁻¹, 1.6 km/s, 4.7 ps, 4.8%; branch 2 at q = (0, 1/3, 0), ×2, 20 cm⁻¹, 2.2 km/s, 4.5 ps, 4.2%; branch 3 at q = (0, 0, 1/5), ×2, 35 cm⁻¹, 2.8 km/s, 2.2 ps, 4.2%; branch 2 at q = (1/3, 0, 0), ×2, 27 cm⁻¹, 2.0 km/s, 3.2 ps, 4.0%. The modes nearest Γ also stand for the longer waves that the mesh misses, so their shares, and those of the lowest frequencies, depend on the mesh. The four-phonon rates are sampled at random, so the lifetime and share of a mode that is scattered mostly that way can be far off.", "It would be 10% higher without four-phonon scattering, the same with one isotope of each element, and the same by relaxation times, which treat every collision as resisting the flow. Tunnelling between modes gives 85% of it, or 1.1 W/(m K), which is left out of the shares of the heat above. Our own correction for the longest sound waves, which phono3py's mesh samples poorly, gives 4% of the conductivity. In grains of 100 nm, whose walls scatter every phonon, it is 1.24 W/(m K), or 99% as much. That includes 1.1 W/(m K) of tunnelling, which was calculated again with the walls' scattering added to the modes' widths. Of the heat in those grains, tunnelling aside, half is carried below 30 cm⁻¹ and nine tenths below 108, and the lowest three branches carry 74%. Tunnelling isn't calculated again for the mean values without four-phonon scattering and with one isotope of each element, but is held at 1.1 W/(m K).", "By the fitted force constants, the lowest optical mode at Γ is 45 cm⁻¹, moving the atoms mostly along a, with 44% of its kinetic energy on C, 27% on O and 26% on K; and the lowest mode of the waves that double the cell, at q = (0, 1/2, 0), is 21 cm⁻¹, moving the atoms mostly along c, with 43% of its kinetic energy on O (15% on O3 and 11% on O2), 28% on K and 28% on C. Under 40 cm⁻¹ the fit can be off by tens of cm⁻¹, and can hide a weak instability. A mode can be low because its atoms are heavy, so these shares needn't show which atom is held most loosely.", "At 300 K its phonons are strongly damped. Heat then also shifts their frequencies, which is left out, and can change the value by a third or more. The widths and the four-phonon share may be too high, and the conductivity too low, since the crystal has stiff bonds, with phonons up to 3197 cm⁻¹, and where such bonds swing, as in a molecular ion, this method can overstate four-phonon scattering. Hydrogen's zero-point motion is large, and its effect on the force constants is left out. In our test, r²SCAN gave LiH 1.5 times its measured conductivity, and NaH 3 times a pressed pellet's.", "In its harmonic spectrum, by frozen waves, a mode at Γ or on the zone's boundary is too soft, beside the calculation's noise, to be sure of its frequency or that it's real."]}, "run_times": {"this_property": ["Drawing of randomly displaced supercells: 13 s on 4 vCPUs (AMD EPYC).", "r²SCAN+rVV10 single point, 74 runs: from 13 s (216 atoms, 2 k-points) to 1.8 min (360 atoms, 2 k-points) on 16 vCPUs (Intel Xeon), summing to 42 min.", "r²SCAN DFPT permittivity and Born charges with their ground state (72 atoms, 12 k-points, further k-points of its own for the field's response): 62 s on 16 vCPUs (Intel Xeon).", "phono3py and FourPhonon, phonon Boltzmann transport with three-phonon scattering and randomly sampled four-phonon processes, after a fit of force constants to given forces (72 atoms, 45 three-phonon q-points): 38 min on 32 vCPUs (AMD EPYC).", "Together these used 32 vCPU-hours."]}}